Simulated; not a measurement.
{"formula": "SrMgSnSe4", "space_group": "Fdd2", "property": "relaxed structure and ground state", "method": {"name": "vdW-DF3-opt2", "program": "VASP 6.6.1", "in_general": "The crystal is relaxed with density functional theory in VASP, a plane-wave PAW code, using vdW-DF3-opt2, a nonlocal van der Waals functional, with spin. DFT starts from a learned potential's guess (PET-MAD or PET-OMat) where that lies near the starting structure, and from the starting structure too where the guess goes far. A few collinear magnetic orders are tried wherever a moment survives, and the relaxation keeps the starting symmetry unless such an order lowers it. All this is at 0 K, for perfectly ordered crystals, without zero-point energy, spin–orbit coupling or a Hubbard U. VASP gives the energies, forces and stresses, and our own optimiser moves the atoms and the cell, with the stress corrected for the finite cutoff."}, "values": {"volume_Å3_per_atom": 28.58, "density_g_per_cm3": 4.54, "formation_energy_eV_per_atom": -1.112, "band_gap_eV": 1.7, "least_direct_gap_eV": 1.7, "magnetic_order": "none"}, "structure": {"cell": {"a": 21.741, "b": 21.918, "c": 13.435}, "sites": [["Sr", "8a", 0, 0, 0], ["Sr", "8a", 0, 0, 0.4958], ["Sr", "16b", 0.0019, 0.2473, 0.9974], ["Mg", "16b", 0.0727, 0.3743, 0.2828], ["Mg", "16b", 0.1126, 0.3765, 0.7497], ["Sn", "16b", 0.0695, 0.1253, 0.2069], ["Sn", "16b", 0.1151, 0.1246, 0.7472], ["Se", "16b", 0.0324, 0.1232, 0.8804], ["Se", "16b", 0.0334, 0.3757, 0.6108], ["Se", "16b", 0.0349, 0.3742, 0.1021], ["Se", "16b", 0.0371, 0.1269, 0.389], ["Se", "16b", 0.1234, 0.216, 0.6277], ["Se", "16b", 0.1239, 0.0354, 0.6236], ["Se", "16b", 0.1243, 0.0335, 0.1278], ["Se", "16b", 0.1245, 0.2157, 0.1243]], "relaxed_in": "vdW-DF3-opt2", "starting_structure": "a measured one from the Crystallography Open Database", "before_relaxation": {"space_group": "Fdd2", "cell": {"a": 21.76, "b": 21.858, "c": 13.406}, "sites": [["Sr", "8a", 0, 0, 0], ["Sr", "8a", 0, 0, 0.4958], ["Sr", "16b", 0.002, 0.2473, 0.9963], ["Mg", "16b", 0.0738, 0.3746, 0.2809], ["Mg", "16b", 0.1118, 0.3765, 0.7493], ["Sn", "16b", 0.0693, 0.1251, 0.2063], ["Sn", "16b", 0.1148, 0.1246, 0.7467], ["Se", "16b", 0.0317, 0.1232, 0.875], ["Se", "16b", 0.0323, 0.3758, 0.614], ["Se", "16b", 0.0377, 0.3743, 0.1014], ["Se", "16b", 0.0395, 0.1267, 0.3861], ["Se", "16b", 0.1225, 0.2146, 0.6289], ["Se", "16b", 0.1234, 0.037, 0.6249], ["Se", "16b", 0.1241, 0.0352, 0.1288], ["Se", "16b", 0.1236, 0.2144, 0.1262]]}}, "measured": ["Measured at an unlisted temperature: a = 21.760 Å, b = 21.858 Å and c = 13.406 Å (Assoud et al., Chemistry of Materials, 2004; COD 4000405). The relaxed volume is 0.4% larger. In the measured cell, the relaxed fractional coordinates put every atom within 0.07 Å of its measured place."], "notes_on_the_results": {"notes": ["Relaxed SrMgSnSe₄: space group Fdd2, 56 atoms in the primitive cell, 28.58 Å³ per atom, 4.54 g/cm³", "Neighbours: Sr1, Sr2 and Sr3 have 8 Se at 3.19 to 3.34 Å. Mg1 and Mg2 have 4 Se at 2.54 to 2.64 Å [MgSe₄, with angles of 97 to 127°]. Sn1 and Sn2 have 4 Se at 2.54 to 2.59 Å [SnSe₄, with angles of 101 to 122°]. Se1, Se2, Se3, Se4, Se5, Se6, Se7 and Se8 have 1 Sn at 2.54 to 2.59 Å, 1 Mg at 2.54 to 2.64 Å and 2 Sr at 3.19 to 3.34 Å. The shortest Mg–Sn distance is 3.31 Å.", "Formation energy: −1.112 eV per atom, from fcc Sr (space group Fm-3m), hcp Mg (space group P6_3/mmc), white Sn (space group I4_1/amd; vdW-DF3-opt2 puts this form 13 meV per atom lower than grey Sn) and trigonal Se (space group P3_121).", "Magnetism: no moments survive from a start with parallel spins.", "Band gap (vdW-DF3-opt2): 1.70 eV, direct, at Γ."]}, "run_times": {"this_calculation": ["The learned potential PET-MAD, first guess at the structure, which DFT may not use (56 atoms): 12 s on 4 vCPUs (Intel Xeon).", "VASP, vdW-DF3-opt2 single point, 2 runs (56 atoms): 21 min (4 k-points, spin-polarised, light settings) and 23 min (16 k-points) on 32 vCPUs (AMD EPYC).", "The learned potential PET-OMat, finite-difference Hessian to precondition DFT's relaxation (56 atoms): 17 s on 4 vCPUs (AMD EPYC).", "VASP, vdW-DF3-opt2 relaxation (56 atoms, 4 k-points, 5 steps): 33 min on 32 vCPUs (AMD EPYC).", "VASP, vdW-DF3-opt2 single point with band energies (56 atoms, 2×2×2 k-mesh, bands at 16 k-points): 51 min on 32 vCPUs (AMD EPYC).", "Together these used 68 vCPU-hours."]}}